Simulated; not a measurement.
{"material": "amorphous Zr₀.₇Al₀.₃O₁.₈₅ on monolayer WS₂", "family": "amorphous insulators on monolayer channels", "design": {"channel": "WS2", "host": "Zr", "guest": "Al", "share": 0.3, "nitrogen": 0}, "what": "one cell of amorphous Zr₀.₇Al₀.₃O₁.₈₅", "formula": "Al12Zr28O74", "method": "Quenched from the melt with the learned potential PET-MAD, which also gave the vibrations, and relaxed with its cell in r²SCAN (our DFT code). The gap with vibrations is from one snapshot, so its difference from the gap at rest is noisy. A gap is at Γ. It passes over one filled level for every 20 anions, and up to as many empty ones that are spread over fewer than ten atoms. The optical permittivity is from r²SCAN in VASP.", "check_against_measurements": {"summary": "This method failed its check, against 20 barriers for holes by photoemission on MoS₂ and WS₂ of one or more layers. A change of insulator was 1.31 eV off (root mean square), where 0.5 was allowed and predicting no change gives 1.28. The values were 1.0 eV off, and the worst, one each of TiO₂ and ZnO, 2.5 eV. Three changes of channel on silica were 0.95 eV off, against 0.57. Six conduction edges by internal photoemission were from 0.4 eV too low to 1.4 eV too high. These figures are from before hydrogen was tethered to the anions in the melt. The channel's gap, which the barrier for electrons subtracts, is unchecked, as are the density, the permittivity and the bonds.", "properties": {}}, "caveats": ["By our own rule, a cell is partly crystallised if its cations' strongest Bragg peak is over half a perfect crystal's. Glassy ones have 0.15 to 0.4 of it, and some lie between.", "The hybrid's gaps of these glasses can miss those of real films by about 2 eV either way. Silica's is 9.9 eV against a measured 8.9 (Afanas'ev and Stesmans, 2000)."], "quench_ps": 14.4, "partly_crystallised": false, "density_g_cm3": 4.758, "optical_permittivity_zz": 4.058, "gap_ev": {"r2scan": 4.381, "hse06": 5.493, "dielectric_dependent_pbe0": 6.23, "dielectric_dependent_pbe0_with_vibrations": 6.009}, "cations": {"Al": {"anions_around": 4.583, "median_bond_angstrom": 1.827}, "Zr": {"anions_around": 6.571, "median_bond_angstrom": 2.141}}, "largest_force_left_ev_angstrom": 0.027, "structure_from_learned_potential": {"lattice_angstrom": [[11.242, 0.0, 0.0], [0.0, 11.242, 0.0], [0.0, 0.0, 11.242]], "sites_fractional": [["O", 0.3654, 0.2326, 0.9736], ["O", 0.2834, 0.1307, 0.2657], ["O", 0.617, 0.4524, 0.3045], ["Zr", 0.1481, 0.0515, 0.779], ["O", 0.7635, 0.0676, 0.9574], ["Zr", 0.3213, 0.4185, 0.0396], ["Zr", 0.6597, 0.8645, 0.4884], ["O", 0.1748, 0.2418, 0.4357], ["Zr", 0.5563, 0.3254, 0.1955], ["O", 0.5808, 0.9161, 0.018], ["O", 0.3264, 0.9178, 0.3233], ["O", 0.5726, 0.1323, 0.8792], ["O", 0.324, 0.0706, 0.7603], ["O", 0.7842, 0.8468, 0.8634], ["O", 0.175, 0.7631, 0.1902], ["Zr", 0.7259, 0.2426, 0.9019], ["Al", 0.838, 0.356, 0.6272], ["Zr", 0.0806, 0.835, 0.5723], ["O", 0.9174, 0.2256, 0.0127], ["Zr", 0.1831, 0.0449, 0.4104], ["O", 0.7104, 0.7288, 0.1588], ["Al", 0.3111, 0.768, 0.2711], ["Al", 0.1653, 0.8765, 0.0802], ["Zr", 0.3376, 0.2959, 0.3851], ["O", 0.0755, 0.8918, 0.4016], ["O", 0.9137, 0.8974, 0.6186], ["O", 0.3519, 0.1086, 0.4754], ["O", 0.698, 0.2397, 0.106], ["Zr", 0.643, 0.9698, 0.8412], ["O", 0.3293, 0.6727, 0.3858], ["O", 0.0039, 0.0975, 0.3615], ["O", 0.9616, 0.445, 0.0819], ["Al", 0.8341, 0.7989, 0.7194], ["O", 0.3027, 0.3104, 0.6902], ["O", 0.2492, 0.9247, 0.5559], ["O", 0.1726, 0.2974, 0.0827], ["Zr", 0.1257, 0.2793, 0.6027], ["O", 0.5991, 0.3448, 0.8289], ["Al", 0.0064, 0.5548, 0.698], ["O", 0.5065, 0.1639, 0.6539], ["O", 0.9556, 0.4521, 0.8262], ["Al", 0.8856, 0.5156, 0.9539], ["O", 0.3638, 0.6223, 0.6555], ["O", 0.1479, 0.6116, 0.7621], ["O", 0.9478, 0.263, 0.5643], ["Zr", 0.603, 0.5139, 0.911], ["Zr", 0.2618, 0.1366, 0.0853], ["Al", 0.8507, 0.3294, 0.1217], ["Al", 0.3857, 0.589, 0.4966], ["O", 0.1944, 0.4358, 0.9014], ["O", 0.7007, 0.3609, 0.5433], ["O", 0.828, 0.6017, 0.3897], ["Zr", 0.2759, 0.4839, 0.7398], ["O", 0.5611, 0.0207, 0.4739], ["Zr", 0.0718, 0.5941, 0.1756], ["Zr", 0.9489, 0.0387, 0.9918], ["O", 0.8044, 0.079, 0.2555], ["O", 0.1154, 0.4497, 0.6286], ["O", 0.247, 0.7718, 0.9606], ["O", 0.4097, 0.4446, 0.8596], ["O", 0.8919, 0.4989, 0.5881], ["O", 0.9522, 0.0438, 0.8119], ["O", 0.9873, 0.6446, 0.9936], ["O", 0.5144, 0.4403, 0.0646], ["Zr", 0.6747, 0.5201, 0.45], ["Al", 0.9667, 0.5634, 0.4557], ["O", 0.5212, 0.2372, 0.3797], ["O", 0.0419, 0.6663, 0.5463], ["O", 0.4366, 0.7579, 0.162], ["O", 0.0927, 0.2339, 0.7761], ["O", 0.9318, 0.7368, 0.2067], ["Zr", 0.8882, 0.088, 0.644], ["O", 0.8048, 0.2423, 0.7355], ["Al", 0.7967, 0.7234, 0.2961], ["O", 0.1264, 0.1077, 0.9556], ["Zr", 0.8428, 0.7616, 0.0288], ["O", 0.7154, 0.0153, 0.6774], ["O", 0.0833, 0.0757, 0.6029], ["Zr", 0.6217, 0.191, 0.527], ["O", 0.0268, 0.8677, 0.9824], ["O", 0.9399, 0.6928, 0.7575], ["O", 0.053, 0.5293, 0.3331], ["O", 0.7871, 0.1323, 0.4836], ["O", 0.8583, 0.3151, 0.2764], ["Zr", 0.0674, 0.3168, 0.9352], ["O", 0.495, 0.6723, 0.9014], ["O", 0.1283, 0.8719, 0.751], ["Zr", 0.4065, 0.9916, 0.6121], ["O", 0.5119, 0.1316, 0.1701], ["Zr", 0.9424, 0.9457, 0.2745], ["O", 0.3743, 0.3445, 0.2158], ["O", 0.4899, 0.8781, 0.7951], ["O", 0.8161, 0.8585, 0.38], ["O", 0.2303, 0.5419, 0.1212], ["O", 0.7048, 0.7669, 0.6341], ["Zr", 0.4394, 0.2501, 0.807], ["Zr", 0.5278, 0.6986, 0.7029], ["Zr", 0.0981, 0.7368, 0.8688], ["Al", 0.5783, 0.7796, 0.2243], ["O", 0.0781, 0.9967, 0.1537], ["Al", 0.8725, 0.1849, 0.3556], ["O", 0.6332, 0.7255, 0.3662], ["O", 0.5404, 0.5921, 0.5296], ["O", 0.3506, 0.4377, 0.4795], ["O", 0.5914, 0.9326, 0.2612], ["O", 0.3037, 0.9606, 0.0553], ["O", 0.8402, 0.9308, 0.1067], ["Zr", 0.4264, 0.8204, 0.9799], ["Zr", 0.6755, 0.0481, 0.1284], ["O", 0.4945, 0.8329, 0.5684], ["O", 0.7647, 0.4045, 0.9831], ["Zr", 0.4526, 0.0435, 0.3182], ["O", 0.6334, 0.5669, 0.7463], ["O", 0.761, 0.6175, 0.9553]]}, "structure_after_r2scan": {"lattice_angstrom": [[11.11, -0.118, -0.138], [-0.118, 11.509, -0.1], [-0.138, -0.1, 11.09]], "sites_fractional": [["O", 0.3744, 0.2433, 0.9708], ["O", 0.2832, 0.1293, 0.2697], ["O", 0.6332, 0.4373, 0.3303], ["Zr", 0.1499, 0.053, 0.7834], ["O", 0.7633, 0.0672, 0.9581], ["Zr", 0.3297, 0.4216, 0.0466], ["Zr", 0.6561, 0.867, 0.4856], ["O", 0.1752, 0.2386, 0.4411], ["Zr", 0.5652, 0.3298, 0.2044], ["O", 0.5791, 0.9172, 0.0148], ["O", 0.3259, 0.9166, 0.3245], ["O", 0.5704, 0.1292, 0.8811], ["O", 0.3267, 0.0771, 0.7624], ["O", 0.7811, 0.8456, 0.8606], ["O", 0.1727, 0.7641, 0.1864], ["Zr", 0.7211, 0.2401, 0.9077], ["Al", 0.8486, 0.3659, 0.6606], ["Zr", 0.0771, 0.833, 0.57], ["O", 0.9205, 0.2191, 0.019], ["Zr", 0.1797, 0.0458, 0.4156], ["O", 0.7005, 0.7321, 0.1504], ["Al", 0.3107, 0.769, 0.2711], ["Al", 0.1636, 0.8804, 0.0829], ["Zr", 0.3388, 0.2898, 0.3873], ["O", 0.071, 0.8927, 0.4017], ["O", 0.9137, 0.9014, 0.6152], ["O", 0.3514, 0.1066, 0.4803], ["O", 0.6953, 0.2381, 0.1089], ["Zr", 0.6426, 0.9707, 0.839], ["O", 0.3254, 0.6728, 0.3835], ["O", 0.0009, 0.0962, 0.3669], ["O", 0.9775, 0.437, 0.0641], ["Al", 0.8329, 0.8058, 0.7143], ["O", 0.3064, 0.3192, 0.6896], ["O", 0.2459, 0.9259, 0.5584], ["O", 0.19, 0.2899, 0.0946], ["Zr", 0.1264, 0.2808, 0.6086], ["O", 0.5957, 0.3441, 0.8314], ["Al", 0.0041, 0.5628, 0.6796], ["O", 0.5103, 0.1607, 0.6555], ["O", 0.9197, 0.4574, 0.7898], ["Al", 0.886, 0.5101, 0.9414], ["O", 0.3627, 0.6164, 0.6519], ["O", 0.1428, 0.609, 0.7671], ["O", 0.9465, 0.2678, 0.5852], ["Zr", 0.599, 0.5142, 0.9081], ["Zr", 0.2924, 0.1371, 0.0876], ["Al", 0.8597, 0.3302, 0.1191], ["Al", 0.3845, 0.5852, 0.4893], ["O", 0.191, 0.429, 0.9068], ["O", 0.7014, 0.3589, 0.5731], ["O", 0.8183, 0.6066, 0.3858], ["Zr", 0.2725, 0.4877, 0.7476], ["O", 0.5607, 0.0203, 0.4773], ["Zr", 0.0766, 0.5982, 0.1641], ["Zr", 0.9486, 0.0342, 0.9969], ["O", 0.8021, 0.0802, 0.2526], ["O", 0.1138, 0.4498, 0.6288], ["O", 0.245, 0.7742, 0.9588], ["O", 0.4097, 0.4589, 0.8706], ["O", 0.8864, 0.497, 0.567], ["O", 0.9558, 0.0416, 0.815], ["O", 0.9863, 0.6399, 0.9846], ["O", 0.5255, 0.4462, 0.0758], ["Zr", 0.6885, 0.5142, 0.4801], ["Al", 0.9618, 0.5651, 0.4395], ["O", 0.524, 0.2309, 0.3815], ["O", 0.0427, 0.6625, 0.5384], ["O", 0.4298, 0.7631, 0.1561], ["O", 0.1015, 0.2309, 0.7845], ["O", 0.924, 0.7304, 0.2008], ["Zr", 0.8895, 0.0923, 0.6469], ["O", 0.8041, 0.2322, 0.7471], ["Al", 0.7863, 0.7227, 0.2922], ["O", 0.1335, 0.1059, 0.9654], ["Zr", 0.8392, 0.7578, 0.0277], ["O", 0.7161, 0.0103, 0.6754], ["O", 0.0844, 0.0811, 0.6054], ["Zr", 0.6272, 0.1949, 0.5323], ["O", 0.0231, 0.8643, 0.982], ["O", 0.94, 0.7004, 0.7426], ["O", 0.0466, 0.5312, 0.3174], ["O", 0.7893, 0.1374, 0.4828], ["O", 0.8704, 0.3132, 0.2744], ["Zr", 0.0803, 0.2997, 0.9546], ["O", 0.5, 0.6787, 0.8942], ["O", 0.1293, 0.8748, 0.7503], ["Zr", 0.4089, 0.9891, 0.6141], ["O", 0.4972, 0.1278, 0.1626], ["Zr", 0.9347, 0.9466, 0.2763], ["O", 0.3826, 0.34, 0.2177], ["O", 0.4836, 0.8824, 0.7906], ["O", 0.8138, 0.8566, 0.3771], ["O", 0.2389, 0.5438, 0.1248], ["O", 0.7041, 0.7636, 0.6276], ["Zr", 0.4381, 0.2475, 0.8023], ["Zr", 0.529, 0.6973, 0.6971], ["Zr", 0.0929, 0.7414, 0.8635], ["Al", 0.5738, 0.7896, 0.2174], ["O", 0.0723, 0.9895, 0.1587], ["Al", 0.874, 0.1854, 0.3529], ["O", 0.6228, 0.7383, 0.3596], ["O", 0.5418, 0.5945, 0.5234], ["O", 0.3503, 0.437, 0.4689], ["O", 0.5888, 0.9395, 0.2569], ["O", 0.3029, 0.9626, 0.0556], ["O", 0.8348, 0.9277, 0.1051], ["Zr", 0.424, 0.8196, 0.9718], ["Zr", 0.6684, 0.0499, 0.1251], ["O", 0.4923, 0.8327, 0.5669], ["O", 0.7711, 0.4007, 0.9876], ["Zr", 0.4504, 0.043, 0.321], ["O", 0.6308, 0.5634, 0.7408], ["O", 0.7617, 0.6106, 0.9521]]}, "run_times": ["r²SCAN and HSE06 on the channel in our DFT code, 2 runs (3 to 12 atoms): 22 to 28 s each on 16 vCPUs (AMD EPYC, Intel Xeon).", "melt, quench and vibrations of the glass with PET-MAD, 6 runs (114 atoms): 1,701 to 1,749 s each on 4 vCPUs (AMD EPYC).", "r²SCAN relaxation of the glass in our DFT code, 6 runs (114 atoms): 88 to 669 s each on 16 vCPUs (AMD EPYC).", "levels of the glass in our DFT code, once with HSE06 and twice with dielectric-dependent PBE0, 6 runs (114 atoms): 209 to 320 s each on 16 vCPUs (AMD EPYC).", "melt and quench of the film with PET-MAD, 16 runs (126 atoms): 695 to 2,047 s each on 4 vCPUs (AMD EPYC, Intel Xeon).", "relaxation of the sheet on the film with PET-MAD and D3, 16 runs (162 atoms): 401 to 667 s each on 4 vCPUs (AMD EPYC).", "r²SCAN+rVV10 relaxation of the stack in our DFT code, 16 runs (162 atoms): 51 to 120 s each on 16 vCPUs (AMD EPYC, Intel Xeon)."]}